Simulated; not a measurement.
{"formula": "SbOBr", "space_group": "C2/m", "property": "effective masses", "method": {"name": "r²SCAN+rVV10 without spin–orbit coupling or phonons, as the bare bands' conductivity masses, averaged over each edge's carriers at 300 K", "program": "The DFT code and BoltzTraP2 26.3.1", "known_error": "In our tests against HSE06 with spin–orbit coupling, r²SCAN's mean masses were 8% off for the electrons of 12 semiconductors and 13% off for the holes of nine, which were mostly too light."}, "notes": ["A carrier's mass is the harmonic mean over directions.", "The distance to the next band is the least at one k-point, among the states within 0.1 eV of the edge.", "Spin–orbit coupling on its heavy atoms can change the masses markedly.", "Coordinates of k are in the reciprocal axes of the conventional cell.", "The remaining notes are on the crystal's structure and ground state.", "The gap in r²SCAN+rVV10 is typically 20 to 30% too narrow, by our tests."], "values": {"electron_mass_mₑ": 0.45, "electron_masses_by_direction_mₑ": {"at 13° from a": 0.19, "along b": 1.4, "at 13° from the normal to the ab plane": 1.6}, "electron_density_of_states_mass_mₑ": 0.73, "effective_density_of_conduction_states_at_300_K_per_cm3": 1.6e+19, "conduction_bottom_at": "zone-boundary point k = (1, 0, −0.5)", "distance_to_the_next_conduction_band_eV": 1.06, "hole_mass_mₑ": 0.78, "hole_masses_by_direction_mₑ": {"at 2° from a": 0.36, "along b": 1.1, "at 2° from the normal to the ab plane": 8.0}, "hole_density_of_states_mass_mₑ": 1.3, "effective_density_of_valence_states_at_300_K_per_cm3": 3.6e+19, "valence_top_at": "zone-boundary point k = (1, 0, −0.5)", "distance_to_the_next_valence_band_eV": 0.82}, "structure": {"cell": {"a": 11.114, "b": 4.126, "c": 6.519, "beta": 108.6}, "sites": [["Sb", "4i", 0.1892, 0, 0.288], ["O", "4i", 0.2661, 0, 0.6112], ["Br", "4i", 0.3991, 0, 0.1905]], "relaxed_in": "r²SCAN+rVV10", "starting_structure": "a calculated one from the Alexandria database"}, "ground_state": {"method": "r²SCAN+rVV10", "program": "dft", "energy_above_hull_meV_per_atom": 7, "magnetic_order": "none"}, "notes_on_the_results": {"notes": ["The remaining notes are on the crystal's structure and ground state.", "The crystal's relaxation began in space group P-1 with 6 atoms in the primitive cell, and ended within 0.03 Å of the higher symmetry of space group C2/m.", "The crystal lies 7 meV per atom above another structure of this formula, one from the Materials Project in space group P2_1/c, whose strongest bonds, judged by their lengths, form a three-dimensional network."]}, "run_times": {"this_property": ["r²SCAN+rVV10 single point with band energies (6 atoms, 72 k-points, bands at 109 k-points): 19 s on 4 vCPUs (Intel Xeon).", "r²SCAN+rVV10 single point with band energies, 4 runs (6 atoms, 72 k-points): from 5 s (bands at 256 k-points) to 8 s (bands at 320 k-points) on 16 vCPUs, summing to 25 s.", "BoltzTraP2, band interpolation and Boltzmann transport (6 atoms, 2 bands, 606 irreducible k-points): 9 s on 4 vCPUs (AMD EPYC).", "Together these used 8.5 vCPU-minutes."]}}